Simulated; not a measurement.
{"formula": "Ag2AlTi2S6", "space_group": "C2/m", "property": "orbital make-up of the electronic states", "method": {"name": "r²SCAN, with Löwdin's projections of the states", "program": "our DFT code", "known_error": "In our tests on 61 crystals, our DFT code and VASP agreed within 0.05 eV on a centre and 1 point on a share nine times in ten, but another choice of orbitals often changes a share by 10 to 60% of itself, and typically moves a centre by 0.1 eV, or by 0.3 for an early metal's d and 0.7 for a metal's p."}, "notes": ["Our DFT code projects the states on free atoms' orbitals, made orthogonal by Löwdin's method, and our own script averages over energy, so counts and shares are approximate.", "A shell's centre is the mean energy of the middle 80% of its filled states, over all its element's atoms, and its marks are the means around their 10% and 90% points. Its count includes its share of the bonds, so a formally empty shell has one too.", "Energies are from the valence-band top, and states are counted down to −12 eV, or −17 for Al 3p, Ti 3d and S 3p. A shell may have gaps between its marks, so its centre is a mean and needn't be a level. Weight in a distant band can pull a mark far out, and the centre too.", "The shares of the highest filled and the lowest empty state are means over any states that are degenerate with them. Those within 0.3 eV can differ, since a flatter band nearby can outweigh that state.", "The rest of the states lies in shells that aren't named, such as most elements' outer s, or in no orbital, as between the atoms. Most metals' empty p shells aren't projected on, so their neighbours' counts and shares take in part of that weight.", "The remaining notes are on the crystal's structure and ground state.", "r²SCAN can choose the wrong magnetic order, or give one to a crystal that really has none."], "caution": "The crystal's structure or ground state is in some doubt; see the notes after the results.", "structure": {"cell": {"a": 6.095, "b": 10.654, "c": 8.071, "beta": 124.49}, "sites": [["Ag", "4g", 0, 0.1433, 0], ["Al", "2c", 0, 0, 0.5], ["Ti", "4h", 0, 0.3502, 0.5], ["S", "4i", 0.4942, 0, 0.719], ["S", "8j", 0.009, 0.1645, 0.3049]], "relaxed_in": "r²SCAN", "starting_structure": "a calculated one from the Alexandria database"}, "values": {"filled_shells": {"Ag 4d": {"electrons_per_atom": 9.8, "centre_eV": -3.84, "lower_mark_eV": -5.1, "upper_mark_eV": -2.3}, "Al 3p": {"electrons_per_atom": 1.7, "centre_eV": null, "lower_mark_eV": null, "upper_mark_eV": -2.8}, "Ti 3d": {"electrons_per_atom": 2.6, "centre_eV": -3.02, "lower_mark_eV": null, "upper_mark_eV": -0.2}, "S 3p": {"electrons_per_atom": 4.7, "centre_eV": -3.42, "lower_mark_eV": -5.7, "upper_mark_eV": -1.4}}, "shares_within_0.3_eV_of_the_valence_band_top_percent": {"Ti 3d": 78, "S 3p": 15, "Ag 4d": 1, "Al 3p": 1, "the rest": 5}, "shares_within_0.3_eV_of_the_conduction_band_bottom_percent": {"Ti 3d": 78, "S 3p": 9, "Ag 4d": 1, "the rest": 11}, "shares_of_the_highest_filled_state_percent": {"Ti 3d": 80, "S 3p": 15, "Al 3p": 1, "Ag 4d": 1, "the rest": 3}, "shares_of_the_lowest_empty_state_percent": {"Ti 3d": 81, "S 3p": 4, "the rest": 14}}, "ground_state": {"method": "r²SCAN", "program": "our DFT code", "energy_above_hull_meV_per_atom": 76, "magnetic_order": "antiferromagnetic"}, "notes_on_the_results": {"notes": ["Part of Al 3p lies far down, among the s bands, which pull its lower mark down to −13.6 eV, and can pull its centre too, which comes out at −8.41 eV, so neither is given as a value.", "Part of Ti 3d lies far down, among the s bands, which pull its lower mark down to −7.9 eV, so that isn't given as a value.", "The remaining notes are on the crystal's structure and ground state.", "The crystal's relaxation moved far from the starting structure.", "Without a U, the gap in r²SCAN of a compound with moments on an open d shell can be several times too narrow."]}, "run_times": {"this_property": ["Our DFT code, r²SCAN single point with density of states (22 atoms, 80 k-points, 490-point k-mesh for the density of states, spin-polarised): 3.2 min on 16 vCPUs (Intel Xeon)."]}}